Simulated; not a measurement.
{"formula": "Sc3Ni8Ir", "space_group": "R3m", "property": "relaxed structure and formation energy", "method": {"name": "r²SCAN", "program": "dft", "known_error": "On magnetic metals in our tests, it missed measured formation enthalpies by 0.08 eV per atom and volumes by 2% on average. Its competing phases and elements may have used any of our builds. Put on one zero, their energies agreed within 0.13 meV per atom in nine of ten, but about one magnetic run in fifty ended in another state."}, "notes": ["A learned potential took the relaxation's first steps, and DFT finished it. No distortion of lower symmetry was looked for, except any that an order of spins or orbitals brings, so the crystal may be unstable against one.", "The values with spin–orbit coupling rest on a further run, with no atom moved and the spins started along c. All the others leave it out.", "The hull is built from a list of measured and predicted phases of these elements, in the same method. Most of those were relaxed by a learned potential and then loosely by DFT, which in a few left the potential's cell as it was.", "In our tests the cohesive energies of 22 transition metals missed by 0.4 eV per atom on average, and a compound carries its elements' errors in proportion.", "The states at the Fermi level are averaged over about 0.1 eV.", "A label such as Sc1 counts that element's sites, in the structure's order.", "The formation energy is relative to hcp Sc (ferromagnetic in r²SCAN, unlike the real metal; the moments lower that metal by about 40 meV per Sc atom), ferromagnetic fcc Ni and fcc Ir.", "Our list of phases has no other structure of this formula, so none was compared.", "r²SCAN can give a metal moments that are too large, or that the real one lacks, and can choose the wrong order."], "values": {"formation_energy_eV_per_atom": -0.415, "energy_above_hull_meV_per_atom": 46, "cohesive_energy_eV_per_atom": 5.12, "band_gap_eV": 0.0, "states_at_fermi_level_per_eV_per_atom": 0.85, "unenhanced_sommerfeld_coefficient_mJ_per_K2_per_mol_of_atoms": 1.99, "density_g_per_cm3": 8.51, "volume_Å3_per_atom": 12.96, "magnetic_order": "ferromagnetic", "kind_of_order_is_decided_in_this_method": true, "net_moment_μB_per_formula_unit": 2.63, "formation_energy_with_spin_orbit_eV_per_atom": -0.415, "band_gap_with_spin_orbit_eV": 0.0, "states_at_fermi_level_with_spin_orbit_per_eV_per_atom": 0.84, "dimensions_of_bonding": 3, "is_polar": true, "nearest_neighbours_Å": {"Ni–Ni": 2.36, "Sc–Ni": 2.68, "Ni–Ir": 2.7}, "neighbours": {"Sc1": "12 Ni (3 at 2.68, 3 at 2.78 and 6 at 2.89 Å), 3 Ir at 2.85 Å and 1 Sc at 3.09 Å", "Sc2": "12 Ni (6 at 2.80, 3 at 2.81 and 3 at 2.83 Å) and 4 Sc (3 at 3.03 and 1 at 3.09 Å)", "Sc3": "12 Ni (6 at 2.68, 3 at 2.86 and 3 at 3.05 Å), 1 Ir at 2.81 Å and 3 Sc at 3.03 Å", "Ni1": "6 Ni (3 at 2.38 and 3 at 2.39 Å), 3 Sc at 2.78 Å and 3 Ir at 2.79 Å [icosahedron]", "Ni2": "6 Ni at 2.41 Å and 6 Sc (3 at 2.81 and 3 at 2.86 Å) [icosahedron]", "Ni3": "6 Ni (3 at 2.39, 2 at 2.40 and 1 at 2.41 Å), 1 Ir at 2.70 Å and 5 Sc (2 at 2.80, 2 at 2.89 and 1 at 3.05 Å) [icosahedron]", "Ni4": "6 Ni at 2.36 to 2.42 Å, 4 Sc (3 at 2.68 and 1 at 2.83 Å) and 2 Ir at 2.87 Å [icosahedron]", "Ir": "12 Ni (3 at 2.70, 3 at 2.79 and 6 at 2.87 Å) and 4 Sc (1 at 2.81 and 3 at 2.85 Å)"}, "lowest_mixture_of_other_formulas": [{"formula": "ScNi4", "space_group": "C2/m", "share_of_atoms": 0.833, "formation_energy_eV_per_atom": -0.329, "structure_is_by_analogy": true}, {"formula": "ScIr", "space_group": "Pm-3m", "share_of_atoms": 0.167, "formation_energy_eV_per_atom": -1.122, "structure_is_from": "the Materials Project"}], "energy_above_that_mixture_meV_per_atom": 46}, "structure": {"cell": {"a": 4.782, "c": 23.555}, "sites": [["Sc", "3a", 0, 0, 0], ["Sc", "3a", 0, 0, 0.1313], ["Sc", "3a", 0, 0, 0.518], ["Ni", "3a", 0, 0, 0.3194], ["Ni", "3a", 0, 0, 0.8195], ["Ni", "9b", 0.167, 0.833, 0.4024], ["Ni", "9b", 0.1686, 0.8314, 0.9031], ["Ir", "3a", 0, 0, 0.6371]], "relaxed_in": "r²SCAN", "before_relaxation": {"source": "a calculated one from the Alexandria database", "space_group": "R3m", "cell": {"a": 4.827, "c": 23.71}, "sites": [["Sc", "3a", 0, 0, 0], ["Sc", "3a", 0, 0, 0.131], ["Sc", "3a", 0, 0, 0.5174], ["Ni", "3a", 0, 0, 0.3197], ["Ni", "3a", 0, 0, 0.8198], ["Ni", "9b", 0.1671, 0.8329, 0.4027], ["Ni", "9b", 0.1681, 0.8319, 0.903], ["Ir", "3a", 0, 0, 0.6361]]}}, "run_times": {"relaxation_and_ground_state": ["The learned potential PET-OMat, first guess at the structure, which DFT may not use (12 atoms): 8 s on 4 vCPUs (AMD EPYC).", "r²SCAN single point, 14 runs (12 atoms): from 17 s (64 k-points, spin-polarised) to 64 s (256 k-points, spin-polarised, light settings) on 4 vCPUs (Intel Xeon), summing to 11 min.", "r²SCAN single point, 2 runs (12 atoms, spin-polarised): 17 s (784 k-points) and 29 s (256 k-points, light settings) on 16 vCPUs.", "r²SCAN relaxation, 2 runs (12 atoms, 256 k-points): 12 s (6 steps) and 18 s (spin-polarised, 5 steps) on 16 vCPUs (AMD EPYC).", "r²SCAN single point with band energies (12 atoms, 784 k-points, bands at 154 k-points, spin-polarised): 31 s on 16 vCPUs (AMD EPYC).", "r²SCAN single point with density of states (12 atoms, 108 k-points, 864-point k-mesh for the density of states, spin-polarised): 12 s on 16 vCPUs (AMD EPYC).", "r²SCAN+SOC single point with density of states (12 atoms, 108 k-points, 864-point k-mesh for the density of states): 61 s on 16 vCPUs (Intel Xeon).", "Together these used 92 vCPU-minutes."]}}